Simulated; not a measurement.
{"material": "amorphous SiO₂/largely crystalline HfO₂ with an oxide layer of 75% Be and 25% Ce", "family": "dipole layers between amorphous silica and largely crystalline hafnia", "design": {"dopant": "Be", "codopant": "Ce", "share": 25}, "added_cations_1e14_per_cm2": {"Be": 5.44, "Ce": 1.81}, "method": "Learned potentials made this structure. NEP89 quenched the two films, and PET-MAD relaxed them, and then, with every mass set to 25 u, melted the middle of the stack at 5000 K, held it at 3200 K for 4.5 ps, cooled it to 1400 K in 9 ps and then to 100 K, and relaxed it. r²SCAN at 500 eV (PAW, Γ point, dipole correction) then relaxed it for up to 12 steps, towards 0.12 eV/Å. Atoms tagged 0 stayed where the potentials put them, and those tagged 2 moved as one body. The undoped stacks' and crystalline oxides' values were calculated beforehand in the DFT code, with the same PAW files. A threshold shift is the vacuum step of a blank, which is the same stack with a layer of HfO₂, less this stack's.", "check_against_measurements": "This method missed its check: for six elements, differences between mean shifts were 0.32 V off, where 0.25 was allowed and predicting no change gives 0.44. That supports a large change's direction, and not its size. The other quantities are unchecked. No measured shift was compared for Be. No measured shift was compared for Ce.", "limits": "There is no silicon channel, gate metal or fixed charge, and the layer was put at the interface by hand. The potentials have no explicit long-range electrostatics. PET-MAD's energies favour large dipoles more than r²SCAN's do, so it probably exaggerates differences between layers. The slab's free faces can set its gap. The melt's height is fixed by an assumed volume for each oxide, which the added thickness mostly repeats.", "note": "This is one small glass. Its step scatters from glass to glass by 0.6 to 1.2 V, depending on the layer, so only the mean of many is a prediction. A state's shares are as the DFT code divides it among the atoms, and another division would give other shares.", "zero_of_the_shifts": "The blank only adds HfO₂ to HfO₂, which should shift nothing, yet its vacuum step lies 0.26 ± 0.05 V from that of the stack with no layer, for an unknown cause. So the zero of these shifts is unsure by about that much, and those from the blank were mostly more negative than the measured ones. This layer's mean shift is negative from the blank and positive from the stack with no layer, so the calculation doesn't show which way it moves a threshold.", "threshold_shift_of_all_cells_V": {"mean": -0.1, "standard_error": 0.067, "cells": 124, "mean_from_the_stack_with_no_layer": 0.153}, "r2SCAN": {"vacuum_step_hafnia_less_silica_eV": -0.369, "slab_gap_eV": 0.745, "highest_filled_state_shares": {"O": 0.95, "Si": 0.0, "Hf": 0.05, "Ce": 0.0, "Be": 0.0}, "lowest_empty_state_shares": {"O": 0.04, "Si": 0.0, "Hf": 0.0, "Ce": 0.96, "Be": 0.0}, "threshold_shift_V": -1.156, "largest_force_left_eV_per_angstrom": 0.099, "dopants": {"Be": {"effective_coordination_number": 3.44, "oxygen_bond_angstrom": 1.587, "share_of_its_oxygens_on_Si": 0.38, "share_of_its_oxygens_on_Hf": 0.76}, "Ce": {"effective_coordination_number": 4.4, "oxygen_bond_angstrom": 2.22, "share_of_its_oxygens_on_Si": 0.83, "share_of_its_oxygens_on_Hf": 0.33}}, "Si_O_Si_bridges": 40, "oxygens_on_one_Si": 16, "O_O_bonds": 0}, "structure_from_the_learned_potentials": {"cell_angstrom": [10.5, 10.5, 28.0], "elements": "O Si Si O O O Si O O O O Si O Si Si O Si Si O O O Si Si O O O O O O O O O Si O O O Si Si O O O Si O O O O Si O Si O Si O O O O Si O O Si Si O O Si Si O O Si O Si O O O Hf O O Hf O O Hf O O O Hf Hf Hf O O Hf O O Hf O O Hf O O O Hf O O O O O O Hf Hf O O O O O O O O O O O Hf Hf O O O O O O Hf Hf O O Hf O O Hf Hf Hf O O O O Hf O Hf Hf Hf O O Ce O Be Be O Be Be Be O Ce O O O Be O O", "tags": "110111100111101011111011101101111001010000000011000001100111110010010000122122112221122122111222111111122111211212221221112122122211222221111221111111111111111111", "positions_angstrom": [[1.851, 2.545, 9.253], [1.721, 8.18, 9.474], [0.545, 3.571, 8.891], [6.639, 9.59, 16.47], [0.09, 4.056, 10.357], [3.361, 3.796, 11.137], [6.375, 2.402, 14.111], [4.433, 6.752, 5.304], [5.133, 9.379, 5.8], [8.424, 9.048, 10.139], [4.83, 5.509, 9.526], [9.298, 7.753, 10.531], [2.584, 1.35, 11.415], [8.955, 9.348, 6.941], [4.768, 8.884, 11.656], [5.259, 4.156, 5.36], [4.054, 6.787, 15.158], [10.021, 0.52, 12.242], [0.912, 10.195, 12.323], [5.288, 1.22, 13.932], [8.546, 4.644, 12.12], [8.358, 6.497, 8.194], [2.372, 10.285, 11.634], [6.453, 3.254, 12.73], [4.554, 1.831, 9.784], [4.256, 7.725, 7.742], [8.839, 6.466, 9.702], [5.91, 5.639, 16.811], [6.817, 6.023, 8.118], [6.146, 3.35, 15.431], [7.783, 7.932, 14.246], [10.092, 2.005, 12.987], [5.594, 0.598, 9.504], [9.848, 2.943, 7.917], [9.446, 10.3, 8.155], [3.607, 9.696, 12.509], [4.066, 5.213, 5.738], [9.028, 8.36, 13.32], [5.896, 3.523, 7.771], [5.955, 1.586, 5.845], [10.474, 4.151, 5.628], [6.244, 3.152, 6.225], [1.408, 8.662, 7.978], [2.59, 8.597, 5.737], [10.284, 9.016, 6.015], [8.441, 7.936, 7.515], [6.974, 4.563, 11.874], [9.633, 0.803, 10.681], [6.064, 0.06, 6.459], [7.864, 3.404, 6.038], [1.165, 8.214, 6.445], [2.559, 4.74, 5.291], [1.379, 4.453, 7.794], [7.23, 0.848, 9.636], [10.47, 8.068, 13.962], [1.242, 4.994, 6.242], [0.971, 6.608, 6.274], [2.526, 6.748, 9.371], [3.093, 2.418, 10.312], [8.662, 0.061, 9.599], [5.197, 9.815, 10.399], [6.8, 4.254, 10.25], [9.262, 3.897, 6.702], [3.867, 6.323, 8.531], [2.407, 9.424, 10.244], [5.434, 0.229, 7.958], [4.122, 8.143, 6.143], [0.372, 7.919, 10.308], [6.134, 4.733, 8.832], [9.126, 5.378, 7.344], [7.634, 10.082, 6.302], [3.843, 5.244, 7.337], [1.742, 3.532, 17.187], [5.648, 7.593, 20.893], [5.646, 10.316, 20.699], [0.988, 6.298, 14.679], [9.147, 7.593, 20.891], [7.399, 5.107, 22.654], [10.341, 4.075, 12.372], [1.415, 5.276, 12.799], [9.15, 10.316, 20.7], [0.397, 2.666, 22.704], [9.147, 3.814, 22.281], [9.352, 10.294, 18.551], [7.222, 7.398, 17.267], [3.896, 5.107, 22.654], [9.145, 2.342, 20.891], [9.874, 1.761, 15.24], [3.896, 7.915, 22.706], [7.397, 2.665, 22.709], [9.195, 5.041, 18.539], [0.406, 1.043, 19.131], [0.947, 2.882, 15.538], [9.149, 9.063, 22.283], [0.398, 7.915, 22.706], [0.398, 10.358, 22.656], [0.978, 7.93, 16.023], [1.601, 7.387, 17.783], [6.095, 8.677, 12.552], [4.13, 7.435, 11.361], [0.135, 3.721, 18.251], [4.039, 6.329, 19.021], [4.329, 5.203, 14.765], [0.396, 5.108, 22.654], [2.148, 3.813, 22.28], [5.41, 4.878, 18.603], [7.682, 1.51, 14.632], [5.484, 1.382, 17.186], [7.397, 10.356, 22.656], [4.044, 0.845, 19.091], [7.415, 0.812, 18.967], [9.149, 5.067, 20.696], [8.78, 5.962, 16.732], [2.148, 10.316, 20.699], [5.648, 5.067, 20.698], [5.648, 2.342, 20.894], [7.351, 6.263, 19.002], [5.648, 3.814, 22.281], [7.397, 6.478, 21.18], [7.3, 3.71, 18.433], [2.535, 1.587, 17.332], [0.237, 6.407, 18.962], [2.148, 2.342, 20.891], [0.172, 10.497, 15.187], [3.897, 2.666, 22.707], [3.897, 1.227, 21.182], [7.353, 2.301, 17.067], [7.398, 7.915, 22.708], [2.146, 5.067, 20.698], [2.148, 9.063, 22.282], [6.195, 5.864, 12.504], [8.751, 3.432, 16.056], [0.396, 6.477, 21.18], [5.648, 9.064, 22.283], [0.396, 1.227, 21.181], [2.147, 7.594, 20.89], [3.897, 10.357, 22.657], [8.45, 8.621, 18.099], [3.991, 3.589, 17.953], [2.094, 0.048, 18.602], [0.587, 9.185, 18.222], [7.396, 1.228, 21.182], [3.897, 6.478, 21.18], [5.745, 10.287, 18.49], [1.576, 5.485, 16.47], [5.397, 7.576, 14.696], [6.281, 9.911, 14.536], [9.911, 5.067, 14.347], [4.212, 7.659, 18.093], [4.061, 1.973, 17.782], [3.604, 7.213, 16.637], [0.441, 9.049, 15.131], [5.459, 4.695, 15.652], [6.406, 7.281, 13.398], [5.627, 8.283, 18.239], [3.633, 5.575, 12.232], [8.926, 9.977, 12.924], [2.838, 7.027, 14.074], [8.958, 7.402, 12.039], [9.054, 4.858, 15.627], [9.004, 1.071, 17.006], [3.06, 8.762, 18.394]]}, "structure_after_r2SCAN": {"cell_angstrom": [10.5, 10.5, 28.0], "elements": "O Si Si O O O Si O O O O Si O Si Si O Si Si O O O Si Si O O O O O O O O O Si O O O Si Si O O O Si O O O O Si O Si O Si O O O O Si O O Si Si O O Si Si O O Si O Si O O O Hf O O Hf O O Hf O O O Hf Hf Hf O O Hf O O Hf O O Hf O O O Hf O O O O O O Hf Hf O O O O O O O O O O O Hf Hf O O O O O O Hf Hf O O Hf O O Hf Hf Hf O O O O Hf O Hf Hf Hf O O Ce O Be Be O Be Be Be O Ce O O O Be O O", "tags": "110111100111101011111011101101111001010000000011000001100111110010010000122122112221122122111222111111122111211212221221112122122211222221111221111111111111111111", "positions_angstrom": [[1.845, 2.519, 9.239], [1.739, 8.181, 9.467], [0.545, 3.571, 8.891], [6.938, 9.446, 16.381], [0.134, 4.083, 10.344], [3.386, 3.773, 11.066], [6.503, 2.349, 14.028], [4.433, 6.752, 5.304], [5.133, 9.379, 5.8], [8.429, 9.022, 10.138], [4.83, 5.499, 9.524], [9.323, 7.738, 10.528], [2.618, 1.324, 11.396], [8.955, 9.348, 6.941], [4.866, 8.866, 11.641], [5.259, 4.156, 5.36], [4.205, 6.711, 15.069], [10.099, 0.444, 12.213], [0.986, 10.117, 12.278], [5.388, 1.191, 13.84], [8.65, 4.576, 12.091], [8.358, 6.497, 8.194], [2.448, 10.25, 11.608], [6.532, 3.233, 12.666], [4.574, 1.812, 9.768], [4.256, 7.725, 7.742], [8.871, 6.454, 9.69], [6.168, 5.607, 16.651], [6.817, 6.023, 8.118], [6.32, 3.286, 15.351], [7.876, 7.854, 14.257], [10.205, 1.934, 12.937], [5.624, 0.592, 9.499], [9.848, 2.943, 7.917], [9.446, 10.3, 8.155], [3.687, 9.666, 12.48], [4.066, 5.213, 5.738], [9.116, 8.297, 13.332], [5.896, 3.523, 7.771], [5.955, 1.586, 5.845], [10.474, 4.151, 5.628], [6.244, 3.152, 6.225], [1.408, 8.662, 7.978], [2.59, 8.597, 5.737], [10.284, 9.016, 6.015], [8.441, 7.936, 7.515], [7.083, 4.545, 11.836], [9.672, 0.753, 10.671], [6.064, 0.06, 6.459], [7.864, 3.404, 6.038], [1.165, 8.214, 6.445], [2.559, 4.74, 5.291], [1.379, 4.453, 7.794], [7.256, 0.844, 9.63], [10.554, 7.974, 13.961], [1.242, 4.994, 6.242], [0.971, 6.608, 6.274], [2.535, 6.744, 9.376], [3.105, 2.384, 10.275], [8.676, 0.035, 9.603], [5.252, 9.796, 10.375], [6.846, 4.253, 10.221], [9.262, 3.897, 6.702], [3.867, 6.323, 8.531], [2.477, 9.405, 10.21], [5.434, 0.229, 7.958], [4.122, 8.143, 6.143], [0.396, 7.934, 10.313], [6.134, 4.733, 8.832], [9.126, 5.378, 7.344], [7.634, 10.082, 6.302], [3.843, 5.244, 7.337], [2.004, 3.436, 17.039], [5.911, 7.48, 20.742], [5.91, 10.203, 20.548], [1.134, 6.22, 14.626], [9.41, 7.479, 20.74], [7.662, 4.993, 22.503], [10.454, 4.016, 12.359], [1.564, 5.209, 12.733], [9.413, 10.202, 20.549], [0.66, 2.552, 22.553], [9.41, 3.7, 22.13], [9.616, 10.191, 18.422], [7.519, 7.326, 17.097], [4.16, 4.994, 22.503], [9.408, 2.229, 20.74], [10.094, 1.665, 15.151], [4.16, 7.802, 22.555], [7.66, 2.552, 22.558], [9.465, 4.944, 18.408], [0.666, 0.952, 18.968], [1.164, 2.788, 15.411], [9.412, 8.949, 22.132], [0.661, 7.801, 22.555], [0.661, 10.244, 22.506], [1.238, 7.852, 15.94], [1.879, 7.321, 17.708], [6.218, 8.684, 12.504], [4.239, 7.411, 11.343], [0.388, 3.609, 18.084], [4.286, 6.23, 18.881], [4.517, 5.142, 14.657], [0.659, 4.994, 22.503], [2.411, 3.699, 22.13], [5.713, 4.806, 18.455], [7.788, 1.416, 14.53], [5.705, 1.18, 16.962], [7.66, 10.242, 22.506], [4.311, 0.793, 18.938], [7.641, 0.688, 18.812], [9.412, 4.953, 20.546], [9.056, 5.863, 16.587], [2.411, 10.202, 20.548], [5.911, 4.954, 20.547], [5.911, 2.228, 20.743], [7.621, 6.158, 18.844], [5.911, 3.7, 22.13], [7.66, 6.364, 21.03], [7.525, 3.598, 18.295], [2.805, 1.509, 17.169], [0.5, 6.292, 18.819], [2.411, 2.228, 20.74], [0.396, 10.405, 15.105], [4.161, 2.552, 22.556], [4.16, 1.113, 21.031], [7.554, 2.173, 16.95], [7.661, 7.801, 22.557], [2.41, 4.953, 20.547], [2.411, 8.949, 22.131], [6.317, 5.857, 12.45], [8.942, 3.31, 15.932], [0.66, 6.364, 21.029], [5.911, 8.95, 22.132], [0.659, 1.113, 21.03], [2.41, 7.48, 20.739], [4.16, 10.243, 22.506], [8.789, 8.492, 17.937], [4.334, 3.49, 17.763], [2.367, -0.025, 18.461], [0.877, 9.09, 18.132], [7.66, 1.114, 21.032], [4.16, 6.364, 21.029], [5.968, 10.15, 18.369], [1.808, 5.384, 16.334], [5.471, 7.572, 14.573], [6.342, 9.904, 14.529], [10.082, 4.948, 14.251], [4.482, 7.555, 17.985], [4.335, 1.872, 17.604], [3.799, 7.111, 16.555], [0.631, 8.952, 15.079], [5.659, 4.642, 15.551], [6.507, 7.281, 13.347], [5.907, 8.153, 18.105], [3.762, 5.521, 12.197], [9.023, 9.909, 12.924], [2.972, 6.932, 13.995], [9.018, 7.361, 12.034], [9.24, 4.733, 15.529], [9.21, 0.965, 16.878], [3.38, 8.71, 18.278]]}, "run_times": ["melt and quench of 2 cells with the learned potential PET-MAD, 64 runs (162 atoms): 1,854 to 4,591 s each on 4 vCPUs (AMD EPYC, Intel Xeon).", "r²SCAN relaxation, 128 runs (162 atoms): 320 to 6,192 s each on 16 vCPUs (AMD EPYC, Intel Xeon).", "HSE06 single point, 4 runs (162 atoms): 455 to 1,738 s each on 16 vCPUs (AMD EPYC, Intel Xeon)."]}